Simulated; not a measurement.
{"formula": "C8HN4O2Rb", "space_group": "P2_1/c", "property": "electric field gradients and quadrupole couplings", "method": {"name": "r²SCAN+rVV10", "program": "dft", "known_error": "In our tests on 74 crystals, 83 quadrupole couplings of various elements lay typically 10% from the measured ones, and within 25% four times in five, though small ones can be far off."}, "notes": ["The gradients are for atoms at rest. Vzz is the tensor's principal value of largest size. A coupling is the size of eQVzz/h, for the isotope's tabulated quadrupole moment Q (Stone, IAEA, INDC(NDS)-0833, 2021). A site's number counts its element's sites in the structure's order.", "Our tests had no ²H, and no ¹⁴N in a molecule. Where water or a CH₃, NH₃ or NH₄ group turns, a measured coupling is an average, and can be far smaller.", "The remaining notes are on the crystal's structure and ground state.", "The gap in r²SCAN+rVV10 is typically 20 to 30% too narrow, by our tests."], "caution": "Some of these results are doubtful; see the notes after them.", "structure": {"cell": {"a": 4.106, "b": 9.547, "c": 21.549, "beta": 96.1}, "sites": [["Rb", "4e", 0.1523, 0.11, 0.402], ["C", "4e", 0.1652, 0.1176, 0.2204], ["C", "4e", 0.275, 0.5157, 0.4375], ["C", "4e", 0.317, 0.2076, 0.6564], ["C", "4e", 0.3338, 0.7381, 0.9576], ["C", "4e", 0.3381, 0.0523, 0.1724], ["C", "4e", 0.3739, 0.5925, 0.6694], ["C", "4e", 0.396, 0.6464, 0.4198], ["C", "4e", 0.4336, 0.1551, 0.1324], ["O", "4e", 0.0452, 0.0616, 0.2635], ["O", "4e", 0.3615, 0.092, 0.6352], ["N", "4e", 0.1539, 0.2384, 0.7069], ["N", "4e", 0.1742, 0.093, 0.9498], ["N", "4e", 0.2727, 0.6485, 0.9909], ["N", "4e", 0.3965, 0.7137, 0.6679], ["H", "4e", 0.0626, 0.1625, 0.7333]], "relaxed_in": "r²SCAN+rVV10", "starting_structure": "a measured one from the Crystallography Open Database"}, "values": {"sites": {"Rb": {"Vzz_1e21_V_per_m2": -1.28, "asymmetry": 0.93, "isotope": "87Rb", "quadrupole_coupling_size_MHz": 4.13, "highest_NQR_line_MHz": 2.35}, "C1": {"Vzz_1e21_V_per_m2": 3.1, "asymmetry": 0.85}, "C2": {"Vzz_1e21_V_per_m2": -3.3, "asymmetry": 0.04}, "C3": {"Vzz_1e21_V_per_m2": 3.48, "asymmetry": 0.44}, "C4": {"Vzz_1e21_V_per_m2": -3.45, "asymmetry": 0.05}, "C5": {"Vzz_1e21_V_per_m2": 1.52, "asymmetry": 0.82}, "C6": {"Vzz_1e21_V_per_m2": -3.64, "asymmetry": 0.05}, "C7": {"Vzz_1e21_V_per_m2": -1.95, "asymmetry": 0.86}, "C8": {"Vzz_1e21_V_per_m2": 2.74, "asymmetry": 0.32}, "O1": {"Vzz_1e21_V_per_m2": -14.8, "asymmetry": 0.13, "isotope": "17O", "quadrupole_coupling_size_MHz": 9.14, "highest_NQR_line_MHz": 2.73}, "O2": {"Vzz_1e21_V_per_m2": -15.6, "asymmetry": 0.05, "isotope": "17O", "quadrupole_coupling_size_MHz": 9.63, "highest_NQR_line_MHz": 2.89}, "N1": {"Vzz_1e21_V_per_m2": -6.74, "asymmetry": 0.07, "Vzz_axis": "at 87° to the line to its nearest atom, an H", "isotope": "14N", "quadrupole_coupling_size_MHz": 3.33, "highest_NQR_line_MHz": 2.56}, "N2": {"Vzz_1e21_V_per_m2": -7.53, "asymmetry": 0.35, "Vzz_axis": "towards a neighbouring C", "isotope": "14N", "quadrupole_coupling_size_MHz": 3.72, "highest_NQR_line_MHz": 3.12}, "N3": {"Vzz_1e21_V_per_m2": -7.05, "asymmetry": 0.36, "Vzz_axis": "towards a neighbouring C", "isotope": "14N", "quadrupole_coupling_size_MHz": 3.48, "highest_NQR_line_MHz": 2.92}, "N4": {"Vzz_1e21_V_per_m2": -7.29, "asymmetry": 0.46, "Vzz_axis": "towards a neighbouring C", "isotope": "14N", "quadrupole_coupling_size_MHz": 3.61, "highest_NQR_line_MHz": 3.12}, "H": {"Vzz_1e21_V_per_m2": 3.36, "asymmetry": 0.13, "isotope": "2H", "quadrupole_coupling_size_MHz": 0.232, "highest_NQR_line_MHz": 0.181}}}, "ground_state": {"method": "r²SCAN+rVV10", "program": "dft", "energy_above_hull_meV_per_atom": 286, "magnetic_order": "none"}, "notes_on_the_results": {"notes": ["By Löwdin's projections, N2's p orbital along the axis of Vzz holds 1.49 electrons, and the two across it 1.12 each on average; N3's p orbital along the axis of Vzz holds 1.48 electrons, and the two across it 1.14 each on average; N4's p orbital along the axis of Vzz holds 1.48 electrons, and the two across it 1.14 each on average. These counts move charge from anions to cations, so they compare only between sites with like neighbours, and to about 0.03 electron. In our tests such counts followed large changes of a gradient, but not always those of about 10%.", "Where the asymmetry is near 1, Vzz's sign and axis say little."]}, "run_times": {"this_property": ["r²SCAN+rVV10 single point with electric field gradients (64 atoms, 54 k-points): 30 s on 16 vCPUs (AMD EPYC).", "r²SCAN+rVV10 single point (64 atoms, 54 k-points): 54 s on 16 vCPUs (AMD EPYC).", "Together these used 22 vCPU-minutes."]}}